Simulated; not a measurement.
{"formula": "Na4BrCl3", "space_group": "Pm-3m", "property": "orbital make-up of the electronic states", "method": {"name": "r²SCAN, with Löwdin's projections of the states", "program": "our DFT code", "known_error": "In our tests on 61 crystals, our DFT code and VASP agreed within 0.05 eV on a centre and 1 point on a share nine times in ten, but another choice of orbitals often changes a share by 10 to 60% of itself, and typically moves a centre by 0.1 eV, or by 0.3 for an early metal's d and 0.7 for a metal's p."}, "notes": ["Our DFT code projects the states on free atoms' orbitals, made orthogonal by Löwdin's method, and our own script averages over energy, so counts and shares are approximate.", "A shell's centre is the mean energy of the middle 80% of its filled states, over all its element's atoms, and its marks are the means around their 10% and 90% points. Its count includes its share of the bonds, so a formally empty shell has one too.", "Energies are from the valence-band top, and states are counted down to −17 eV. A shell may have gaps between its marks, so its centre is a mean and needn't be a level. Weight in a distant band can pull a mark far out, and the centre too.", "The shares of the highest filled and the lowest empty state are means over any states that are degenerate with them. Those within 0.3 eV can differ, since a flatter band nearby can outweigh that state.", "These states are calculated without spin–orbit coupling, which would split Br 4p.", "The remaining notes are on the crystal's structure and ground state.", "The gap of a halide in r²SCAN is typically 25 to 35% too narrow, by our tests."], "caution": "Some of these results are doubtful; see the notes after them.", "values": {"filled_shells": {"Br 4p": {"electrons_per_atom": 5.7, "centre_eV": -0.69, "lower_mark_eV": -1.6, "upper_mark_eV": -0.2}, "Cl 3p": {"electrons_per_atom": 5.8, "centre_eV": -0.88, "lower_mark_eV": -1.6, "upper_mark_eV": -0.3}}, "shares_within_0.3_eV_of_the_valence_band_top_percent": {"Cl 3p": 50, "Br 4p": 49, "the rest": 1}, "shares_within_0.3_eV_of_the_conduction_band_bottom_percent": {"Cl 3p": 2, "Br 4p": 1, "the rest": 98}, "shares_of_the_highest_filled_state_percent": {"Cl 3p": 59, "Br 4p": 40}, "shares_of_the_lowest_empty_state_percent": {"the rest": 100}}, "structure": {"cell": {"a": 5.702}, "sites": [["Na", "1a", 0, 0, 0], ["Na", "3c", 0, 0.5, 0.5], ["Br", "1b", 0.5, 0.5, 0.5], ["Cl", "3d", 0.5, 0, 0]], "relaxed_in": "r²SCAN", "starting_structure": "a calculated one from the Alexandria database"}, "ground_state": {"method": "r²SCAN", "program": "our DFT code", "energy_above_hull_meV_per_atom": 10, "magnetic_order": "none"}, "notes_on_the_results": {"notes": ["The rest of the states lies in shells that aren't named, such as most elements' outer s, or in no orbital, as between the atoms. At the conduction-band bottom it is so large that the named shells are a poor description. Most metals' empty p shells aren't projected on, so their neighbours' counts and shares take in part of that weight."]}, "run_times": {"this_property": ["Our DFT code, r²SCAN single point with density of states (8 atoms, 5×5×5 k-mesh, 10×10×10 k-mesh for the density of states): 18 s on 4 vCPUs (Intel Xeon)."]}}